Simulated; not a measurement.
{"material": "Pd(001) on BaO-ended BaSnO₃(001) (cubic perovskite structure)", "family": "metal films on oxides and halides", "design": {"metal": "Pd(001)", "substrate": "BaSnO3(001):BaO"}, "interface": "Pd(001) on BaO-ended BaSnO₃(001) (cubic perovskite structure)", "metal_structure": "fcc", "model": "A clean film on a clean face, at 0 K. It is strained to a common cell with at least six of its atoms to a layer, and never to a smaller one or a multiple of that, even where the two lattices match, so it usually meets the face at many different sites. The work of adhesion is the work to part them, or twice the metal's surface energy if that is less. The contact angle follows from it by the Young–Dupré equation.", "method": "r²SCAN+rVV10 with PAW at 450 eV, in the DFT code. The learned potential PET-MAD searched for the face's reconstruction and the film's placing, and DFT relaxed the lowest that it found, with the ceramic's lower half held and the film's outer layers rigid. There is no dipole correction. Each material's crystal and surface energy, and an insulator's band edges, were calculated once beforehand, and aren't among this design's timed runs.", "check_against_measurements": {"summary": "The work of adhesion was compared with published wetting, mostly read at second hand (Harding 1970, Ogino 1973, Li 1992, Gladkikh 2015, and others). Nearly all is of liquid drops, whose works were divided by 0.78, the median ratio of the liquids' measured tensions to the calculated surface energies. On 46 pairs, changes were 0.73 J/m² off, against 0.84 for predicting none, but changes of substrate alone were no better than predicting none, and Fe, Co and Ni on silica came out about 1 J/m² too low. So the least change is supported only for a change of metal. A single contact angle, fitted to all pairs, does better, at 0.60. Pairs that reacted in the laboratory were left out, though some are allowed here, such as Ti on MgO. The angle was not scored, and the height and the barrier are unchecked. Three pairs that were found later, on Y₂O₃ and BaTiO₃, were missed by 0.4 to 0.6 J/m², and leave those figures nearly as they are. Only 16 of the listed crystals were compared, so the rest are unchecked, as are films of Sb, Bi and compounds.", "properties": {"work of adhesion": {"bar": "missed, with an error in a change of 0.73 J/m² where at most 0.45 was allowed, and 73% of signs right where 80% were needed", "least_change_taken_as_resolved": "0.8 J/m²"}}, "failed": {"a work of adhesion's change between two substrates": "an error in a change of 0.68 J/m², against a bar of 0.45 and 0.60 for predicting no change"}}, "warnings": ["A barrier below about 1 eV may be no barrier at all, since r²SCAN's Fermi level stops near its own conduction edge, which lies up to 0.8 eV below HSE06's."], "work_of_adhesion_J_per_m2": 1.02, "work_to_part_J_per_m2": 1.02, "work_to_part_before_sides_relax_J_per_m2": 1.3, "work_to_part_by_PET_MAD_J_per_m2": 0.61, "given_back_as_sides_relax_J_per_m2": {"film": 0.25, "ceramic": 0.03}, "contact_angle_degrees": 121, "metal_surface_energy_J_per_m2": 2.1, "ceramic_surface_energy_mean_of_both_faces_J_per_m2": 1.4, "first_layer_above_highest_ceramic_atom_angstrom": 2.4, "first_layer_to_nearest_ceramic_atom": {"Pd–Ba": {"least_angstrom": 2.83, "mean_angstrom": 3.1, "film_atoms": 9, "film_atoms_near_the_least": 9, "near_means_within_angstrom": 0.35}, "Pd–O": {"least_angstrom": 2.26, "mean_angstrom": 2.96, "film_atoms": 9, "film_atoms_near_the_least": 4, "near_means_within_angstrom": 0.35}, "Pd–Sn": {"least_angstrom": 4.29, "mean_angstrom": 4.83, "film_atoms": 9, "film_atoms_near_the_least": 4, "near_means_within_angstrom": 0.35}}, "in_the_top_angstrom_of_a_cell_of_the_bare_face": "1 O and 1 Ba", "area_angstrom2": 67.8, "film_principal_strains": [-0.0023, -0.0023], "angle_as_laid_between_film_shortest_in_plane_bond_and_face_shortest_repeat_degrees": 0.0, "k_mesh": [3, 3, 1], "electron_barrier_with_HSE06_edges_eV": 0.27, "ceramic_HSE06_gap_on_its_mesh_eV": 2.64, "barrier_range_over_the_middle_atoms_eV": 0.45, "barrier_definition": "The bulk's HSE06 conduction edge, lined up on the electrostatic potential at the slab's middle atoms, less the slab's r²SCAN+rVV10 Fermi level. The range is the span of those atoms' line-ups. That span is between single sites of a thin, relaxed slab, and isn't the mean's error. In 173 test designs the innermost atoms alone moved the mean by at most about 0.25 eV.", "bulk_HSE06_and_r2SCAN_edges_seconds_on_16_CPUs": 5, "structure_relaxed_by_PET_MAD": {"cell_angstrom": [[8.237, 0.0, 0.0], [0.0, 8.237, 0.0], [0.0, 0.0, 25.58]], "elements": ["Ba", "Ba", "Ba", "Ba", "O", "O", "O", "O", "Sn", "Sn", "Sn", "Sn", "O", "O", "O", "O", "O", "O", "O", "O", "Ba", "Ba", "Ba", "Ba", "O", "O", "O", "O", "Sn", "Sn", "Sn", "Sn", "O", "O", "O", "O", "O", "O", "O", "O", "Pd", "Pd", "Pd", "Pd", "Pd", "Pd", "Pd", "Pd", "Pd", "Pd", "Pd", "Pd", "Pd", "Pd", "Pd", "Pd", "Pd", "Pd", "Pd", "Pd", "Pd", "Pd", "Pd", "Pd", "Pd", "Pd", "Pd", "Pd", "Pd", "Pd", "Pd", "Pd", "Pd", "Pd", "Pd", "Pd"], "positions_angstrom": [[0.001, 0.002, 11.435], [-0.0, 4.117, 11.554], [4.118, 0.0, 11.553], [4.118, 4.119, 11.608], [2.029, 6.215, 11.738], [2.027, 2.027, 11.738], [6.213, 6.213, 11.737], [6.217, 2.029, 11.737], [2.061, 6.178, 9.609], [2.061, 2.061, 9.61], [6.179, 6.178, 9.61], [6.179, 2.06, 9.61], [0.002, 6.164, 9.594], [0.002, 2.075, 9.593], [4.12, 6.168, 9.662], [4.12, 2.07, 9.662], [2.077, 0.001, 9.594], [2.073, 4.12, 9.662], [6.166, 0.001, 9.594], [6.17, 4.119, 9.662], [0.0, 0.0, 7.528], [0.0, 4.118, 7.528], [4.118, 0.0, 7.528], [4.118, 4.118, 7.528], [2.059, 6.178, 7.528], [2.059, 2.059, 7.528], [6.177, 6.178, 7.528], [6.177, 2.059, 7.528], [2.059, 6.177, 5.517], [2.059, 2.059, 5.517], [6.178, 6.177, 5.517], [6.178, 2.059, 5.517], [0.0, 6.177, 5.5], [0.0, 2.059, 5.5], [4.118, 6.177, 5.5], [4.118, 2.059, 5.5], [2.06, 8.236, 5.5], [2.06, 4.118, 5.5], [6.178, 8.236, 5.5], [6.178, 4.118, 5.5], [9.743, 6.736, 13.785], [9.634, 4.122, 14.373], [9.744, 9.746, 13.787], [6.734, 6.731, 13.783], [6.85, 4.119, 14.374], [6.736, 9.742, 13.786], [12.359, 6.848, 14.375], [12.361, 4.121, 14.526], [12.36, 9.632, 14.375], [10.868, 8.238, 16.124], [10.933, 5.545, 16.249], [10.933, 2.696, 16.25], [8.238, 8.241, 15.669], [8.239, 5.61, 16.123], [8.24, 2.633, 16.126], [5.609, 8.238, 16.126], [5.546, 5.545, 16.25], [5.546, 2.695, 16.25], [9.611, 6.866, 18.134], [9.611, 4.12, 18.134], [9.611, 9.612, 18.134], [6.866, 6.866, 18.134], [6.866, 4.12, 18.134], [6.866, 9.612, 18.134], [12.357, 6.866, 18.134], [12.357, 4.12, 18.134], [12.357, 9.612, 18.134], [10.984, 8.239, 20.08], [10.984, 5.493, 20.08], [10.984, 2.748, 20.08], [8.238, 8.239, 20.08], [8.238, 5.493, 20.08], [8.238, 2.748, 20.08], [5.493, 8.239, 20.08], [5.493, 5.493, 20.08], [5.493, 2.748, 20.08]]}, "structure_relaxed_by_DFT": {"cell_angstrom": [[8.237, 0.0, 0.0], [0.0, 8.237, 0.0], [0.0, 0.0, 25.58]], "elements": ["Ba", "Ba", "Ba", "Ba", "O", "O", "O", "O", "Sn", "Sn", "Sn", "Sn", "O", "O", "O", "O", "O", "O", "O", "O", "Ba", "Ba", "Ba", "Ba", "O", "O", "O", "O", "Sn", "Sn", "Sn", "Sn", "O", "O", "O", "O", "O", "O", "O", "O", "Pd", "Pd", "Pd", "Pd", "Pd", "Pd", "Pd", "Pd", "Pd", "Pd", "Pd", "Pd", "Pd", "Pd", "Pd", "Pd", "Pd", "Pd", "Pd", "Pd", "Pd", "Pd", "Pd", "Pd", "Pd", "Pd", "Pd", "Pd", "Pd", "Pd", "Pd", "Pd", "Pd", "Pd", "Pd", "Pd"], "positions_angstrom": [[0.0, 0.0, 11.436], [0.0, 4.119, 11.542], [4.119, 0.0, 11.542], [4.118, 4.118, 11.572], [2.019, 6.218, 11.693], [2.02, 2.019, 11.693], [6.218, 6.218, 11.692], [6.218, 2.019, 11.692], [2.059, 6.178, 9.608], [2.059, 2.059, 9.608], [6.178, 6.178, 9.608], [6.178, 2.059, 9.608], [0.0, 6.163, 9.562], [0.0, 2.074, 9.562], [4.118, 6.167, 9.627], [4.118, 2.07, 9.627], [2.074, 0.0, 9.562], [2.07, 4.118, 9.627], [6.163, 0.0, 9.562], [6.167, 4.118, 9.627], [0.0, 0.0, 7.528], [0.0, 4.118, 7.528], [4.118, 0.0, 7.528], [4.118, 4.118, 7.528], [2.059, 6.178, 7.528], [2.059, 2.059, 7.528], [6.177, 6.178, 7.528], [6.177, 2.059, 7.528], [2.059, 6.177, 5.517], [2.059, 2.059, 5.517], [6.178, 6.177, 5.517], [6.178, 2.059, 5.517], [0.0, 6.177, 5.5], [0.0, 2.059, 5.5], [4.118, 6.177, 5.5], [4.118, 2.059, 5.5], [2.06, 8.236, 5.5], [2.06, 4.118, 5.5], [6.178, 8.236, 5.5], [6.178, 4.118, 5.5], [9.717, 6.758, 13.822], [9.63, 4.12, 14.296], [9.718, 9.717, 13.822], [6.758, 6.758, 13.822], [6.846, 4.119, 14.296], [6.758, 9.717, 13.822], [12.356, 6.846, 14.297], [12.356, 4.119, 14.405], [12.356, 9.629, 14.296], [10.883, 8.238, 16.062], [10.941, 5.534, 16.16], [10.941, 2.704, 16.16], [8.238, 8.239, 15.698], [8.238, 5.595, 16.062], [8.238, 2.647, 16.063], [5.594, 8.237, 16.062], [5.535, 5.534, 16.16], [5.535, 2.704, 16.16], [9.611, 6.865, 18.031], [9.611, 4.12, 18.031], [9.611, 9.611, 18.031], [6.865, 6.865, 18.031], [6.865, 4.12, 18.031], [6.865, 9.611, 18.031], [12.356, 6.865, 18.031], [12.356, 4.12, 18.031], [12.356, 9.611, 18.031], [10.984, 8.238, 19.977], [10.984, 5.492, 19.977], [10.984, 2.747, 19.977], [8.238, 8.238, 19.977], [8.238, 5.492, 19.977], [8.238, 2.747, 19.977], [5.493, 8.238, 19.977], [5.493, 5.492, 19.977], [5.493, 2.747, 19.977]]}, "run_times": ["search of a film's placings with PET-MAD (76 atoms): 77 s on 16 vCPUs (AMD EPYC).", "r²SCAN+rVV10 relaxation of a slab, 5 runs (36 to 76 atoms): 46 to 254 s each on 16 vCPUs (AMD EPYC, Intel Xeon).", "r²SCAN+rVV10 levels of a slab (76 atoms): 70 s on 16 vCPUs (AMD EPYC)."]}